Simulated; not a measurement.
{"formula": "Hf2GeSi", "space_group": "P2_1/m", "property": "relaxed structure and formation energy", "method": {"name": "r²SCAN", "program": "dft", "known_error": "On alloys and other crystals with few anions or none in our tests, it missed measured formation enthalpies by 0.05 eV per atom and volumes by 1.5% on average. Its competing phases and elements may have used any of our builds. Put on one zero, their energies agreed within 0.13 meV per atom in nine of ten, but about one magnetic run in fifty ended in another state."}, "notes": ["A learned potential took the relaxation's first steps, and DFT finished it. No distortion of lower symmetry was looked for, except any that an order of spins or orbitals brings, so the crystal may be unstable against one.", "The values with spin–orbit coupling rest on a further run, with no atom moved. All the others leave it out.", "The hull is built from a list of measured and predicted phases of these elements, in the same method. Most of those were relaxed by a learned potential and then loosely by DFT, which in a few left the potential's cell as it was.", "In our tests the cohesive energies of 22 transition metals missed by 0.4 eV per atom on average, and a compound carries its elements' errors in proportion.", "The states at the Fermi level are averaged over about 0.1 eV.", "A label such as Hf1 counts that element's sites, in the structure's order.", "The formation energy is relative to hcp Hf, diamond Ge and diamond Si."], "values": {"formation_energy_eV_per_atom": -0.752, "energy_above_hull_meV_per_atom": 25, "cohesive_energy_eV_per_atom": 6.07, "band_gap_eV": 0.0, "states_at_fermi_level_per_eV_per_atom": 0.23, "unenhanced_sommerfeld_coefficient_mJ_per_K2_per_mol_of_atoms": 0.54, "density_g_per_cm3": 10.89, "volume_Å3_per_atom": 17.45, "magnetic_order": "none", "formation_energy_with_spin_orbit_eV_per_atom": -0.756, "band_gap_with_spin_orbit_eV": 0.0, "states_at_fermi_level_with_spin_orbit_per_eV_per_atom": 0.2, "dimensions_of_bonding": 3, "is_polar": false, "nearest_neighbours_Å": {"Ge–Si": 2.51, "Hf–Si": 2.67}, "neighbours": {"Hf1": "3 Si (2 at 2.70 and 1 at 2.93 Å), 4 Ge (1 at 2.70, 2 at 2.74 and 1 at 2.91 Å) and 6 Hf (2 at 3.37, 2 at 3.40 and 2 at 3.44 Å)", "Hf2": "4 Si (1 at 2.67, 2 at 2.70 and 1 at 2.97 Å), 3 Ge (2 at 2.75 and 1 at 2.93 Å) and 6 Hf (2 at 3.31, 2 at 3.37 and 2 at 3.47 Å)", "Ge": "2 Si at 2.51 Å and 7 Hf at 2.70 to 2.93 Å", "Si": "2 Ge at 2.51 Å and 7 Hf at 2.67 to 2.97 Å"}, "shortest_distances_of_other_pairs_Å": {"Ge–Ge": 3.77, "Si–Si": 3.77}, "lowest_mixture_of_other_formulas": [{"formula": "HfSi", "space_group": "Pnma", "share_of_atoms": 0.5, "formation_energy_eV_per_atom": -0.857, "structure_is_from": "the Materials Project"}, {"formula": "Hf5Ge4", "space_group": "Pnma", "share_of_atoms": 0.375, "formation_energy_eV_per_atom": -0.763, "structure_is_from": "the Materials Project"}, {"formula": "HfGe2", "space_group": "Cmcm", "share_of_atoms": 0.125, "formation_energy_eV_per_atom": -0.479, "structure_is_from": "the Materials Project"}], "energy_above_that_mixture_meV_per_atom": 23}, "structure": {"cell": {"a": 5.299, "b": 3.774, "c": 7.468, "beta": 110.77}, "sites": [["Hf", "2e", 0.2095, 0.25, 0.4236], ["Hf", "2e", 0.7255, 0.25, 0.9311], ["Ge", "2e", 0.6229, 0.25, 0.2916], ["Si", "2e", 0.1258, 0.25, 0.7915]], "relaxed_in": "r²SCAN", "before_relaxation": {"source": "a calculated one from the Alexandria database", "space_group": "P2_1/m", "cell": {"a": 5.329, "b": 3.792, "c": 7.51, "beta": 110.71}, "sites": [["Hf", "2e", 0.2087, 0.25, 0.4232], ["Hf", "2e", 0.725, 0.25, 0.931], ["Ge", "2e", 0.622, 0.25, 0.2919], ["Si", "2e", 0.1253, 0.25, 0.792]]}}, "notes_on_the_results": {"notes": ["The crystal lies 25 meV per atom above another structure of this formula, one built by analogy with a form of Ce₂GeSi, in space group P2_1/m too but with its atoms arranged differently. That structure has a formation energy of −0.776 eV per atom and 17.5 Å³ per atom, and is listed with 8 atoms in its primitive cell. On its own mesh of k-points, that structure's gap is zero in r²SCAN.", "The relaxed crystal is itself among the listed phases, one from Alexandria.", "No lower state came from starting with parallel spins.", "Its electrons could fill whole bands, but these overlap the next by at least 1.08 eV."]}, "run_times": {"relaxation_and_ground_state": ["The learned potential PET-MAD, first guess at the structure, which DFT may not use (8 atoms): 10 s on 4 vCPUs (AMD EPYC).", "r²SCAN single point, 4 runs (8 atoms): from 11 s (240 k-points, light settings) to 26 s (240 k-points, spin-polarised, light settings) on 4 vCPUs (Intel Xeon), summing to 81 s.", "r²SCAN single point (8 atoms, 630 k-points): 16 s on 16 vCPUs (Intel Xeon).", "r²SCAN relaxation, 2 runs (8 atoms): 15 s (270 k-points, 5 steps) and 22 s (630 k-points, 4 steps) on 16 vCPUs (Intel Xeon).", "r²SCAN single point with band energies (8 atoms, 324 k-points, bands at 454 k-points): 11 s on 16 vCPUs (Intel Xeon).", "r²SCAN single point with density of states (8 atoms, 150 k-points, 1,200-point k-mesh for the density of states): 12 s on 16 vCPUs (Intel Xeon).", "r²SCAN+SOC single point with density of states (8 atoms, 150 k-points, 1,200-point k-mesh for the density of states): 68 s on 16 vCPUs (Intel Xeon).", "Together these used 44 vCPU-minutes."]}}